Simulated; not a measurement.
{"formula": "AgFeCr4Se8", "space_group": "F-43m", "property": "phonon spectrum", "method": {"name": "harmonic phonons by finite displacements in r²SCAN", "program": "The DFT code for the forces and phonopy 4.13 for the interpolation, with our own scripts for the force constants and sums", "known_error": "In our tests of r²SCAN on magnetic insulators, mostly with a U, the highest optical frequency at Γ, without any longitudinal shift, was typically 1% from the measured one and at worst 35% (17 crystals), and the entropy, which lacks the spins' part, up to 22% too low (4)."}, "notes": ["The force constants are from frozen waves at 3 distinct wavevectors, on a superlattice that is at least 14 Å across.", "The sums over the modes are given whether or not the crystal survives to each temperature, and leave out anharmonicity, thermal expansion and the spins' part.", "The forces are those of its calculated ferrimagnetic order at 0 K.", "An instability between the calculated wavevectors could be missed, as could a weak one to a uniform strain.", "The Debye temperature is that of a Debye spectrum with the same mean frequency, and can lie far from the usual one, which rests on the sound waves.", "The dispersion's lines are in the reciprocal axes of the conventional cell, and run from Γ up to the wave that doubles the primitive cell. A point with * is interpolated, which is least sure for the lowest branches, and can make a real mode imaginary. Without the LO–TO splitting, its longitudinal modes may be too low at ζ = 0, and any interpolated point is less sure.", "The remaining notes are on the crystal's structure and ground state.", "r²SCAN's large moments can open a gap in a chalcogenide or pnictide of Fe, Co or Ni that is really a metal, as FeSe is, though a real gap may also be over twice as wide.", "r²SCAN can choose the wrong magnetic order, or give one to a crystal that really has none."], "caution": "Some of these results are doubtful; see the notes after them.", "values": {"has_imaginary_modes": false, "highest_frequency_cm-1": 283, "optical_frequencies_at_gamma_cm-1": [79, 79, 79, 91, 91, 91, 109, 109, 109, 132, 132, 132, 141, 141, 143, 143, 160, 160, 160, 196, 196, 196, 199, 228, 228, 228, 228, 228, 228, 231, 231, 231, 249, 249, 249, 275, 275, 275, 283], "frequencies_at_zone_boundary_cm-1": {"L": [45, 45, 69, 69, 82, 83, 89, 89, 114, 118, 118, 120, 124, 128, 128, 138, 141, 141, 151, 151, 158, 158, 183, 190, 190, 196, 221, 228, 228, 228, 231, 231, 240, 240, 240, 248, 248, 263, 263, 269, 276, 279], "X": [53, 53, 73, 73, 87, 93, 93, 99, 106, 114, 114, 116, 119, 133, 137, 138, 138, 142, 147, 149, 157, 157, 182, 188, 188, 189, 225, 226, 226, 228, 230, 237, 237, 238, 245, 254, 254, 258, 262, 262, 270, 275]}, "dispersion_cm-1": {"(ζ, 0, 0)": {"ζ = 0": [0, 0, 0, 79, 79, 79, 91, 91, 91, 109, 109, 109, 132, 132, 132, 141, 141, 143, 143, 160, 160, 160, 196, 196, 196, 199, 228, 228, 228, 228, 228, 228, 231, 231, 231, 249, 249, 249, 275, 275, 275, 283], "ζ = 1/2*": [36, 36, 65, 76, 76, 84, 92, 92, 97, 108, 110, 110, 127, 138, 138, 139, 141, 145, 146, 155, 157, 157, 188, 192, 192, 195, 223, 227, 228, 228, 231, 232, 234, 234, 236, 250, 250, 257, 270, 270, 272, 280], "ζ = 1": [53, 53, 73, 73, 87, 93, 93, 99, 106, 114, 114, 116, 119, 133, 137, 138, 138, 142, 147, 149, 157, 157, 182, 188, 188, 189, 225, 226, 226, 228, 230, 237, 237, 238, 245, 254, 254, 258, 262, 262, 270, 275]}, "(ζ, ζ, 0)": {"ζ = 0": [0, 0, 0, 79, 79, 79, 91, 91, 91, 109, 109, 109, 132, 132, 132, 141, 141, 143, 143, 160, 160, 160, 196, 196, 196, 199, 228, 228, 228, 228, 228, 228, 231, 231, 231, 249, 249, 249, 275, 275, 275, 283], "ζ = 1/2*": [43, 51, 69, 72, 83, 87, 92, 93, 100, 106, 108, 122, 131, 132, 138, 140, 142, 143, 149, 149, 152, 160, 185, 189, 190, 195, 221, 226, 230, 230, 230, 231, 237, 239, 239, 247, 252, 263, 265, 267, 274, 277], "ζ = 1": [53, 53, 73, 73, 87, 93, 93, 99, 106, 114, 114, 116, 119, 133, 137, 138, 138, 142, 147, 149, 157, 157, 182, 188, 188, 189, 225, 226, 226, 228, 230, 237, 237, 238, 245, 254, 254, 258, 262, 262, 270, 275]}, "(ζ, ζ, ζ)": {"ζ = 0": [0, 0, 0, 79, 79, 79, 91, 91, 91, 109, 109, 109, 132, 132, 132, 141, 141, 143, 143, 160, 160, 160, 196, 196, 196, 199, 228, 228, 228, 228, 228, 228, 231, 231, 231, 249, 249, 249, 275, 275, 275, 283], "ζ = 1/4*": [28, 28, 60, 76, 76, 85, 87, 92, 92, 110, 110, 115, 131, 131, 135, 141, 141, 146, 146, 150, 160, 160, 190, 193, 193, 197, 222, 228, 228, 229, 230, 230, 235, 235, 236, 248, 248, 259, 270, 270, 276, 281], "ζ = 1/2": [45, 45, 69, 69, 82, 83, 89, 89, 114, 118, 118, 120, 124, 128, 128, 138, 141, 141, 151, 151, 158, 158, 183, 190, 190, 196, 221, 228, 228, 228, 231, 231, 240, 240, 240, 248, 248, 263, 263, 269, 276, 279]}}, "density_of_states": {"bin_width_cm-1": 20, "percent_of_modes": [0, 1, 4, 5, 10, 7, 10, 14, 0, 10, 0, 20, 7, 11, 0]}, "mean_frequency_cm-1": 170, "mean_frequency_by_element_cm-1": {"Ag": 101, "Fe": 184, "Cr": 213, "Se": 155}, "debye_temperature_of_the_mean_frequency_K": 326, "widest_gap_cm-1": 22, "branch_groups": [{"branches": 22, "range_cm-1": [0, 161], "kinetic_energy_percent": {"Se": 71, "Cr": 12, "Ag": 11}}, {"branches": 4, "range_cm-1": [182, 199], "kinetic_energy_percent": {"Se": 72, "Cr": 17}}, {"branches": 16, "range_cm-1": [221, 283], "kinetic_energy_percent": {"Cr": 54, "Se": 34, "Fe": 11}}], "zero_point_energy_meV_per_atom": 31.6, "vibrational_free_energy_meV_per_atom": {"50 K": 31, "100 K": 27, "200 K": 9, "298 K": -21, "600 K": -154, "1000 K": -390}, "vibrational_entropy_J_per_K_mol_atoms": {"50 K": 3.3, "100 K": 11.0, "200 K": 24.2, "298 K": 33.2, "600 K": 50.1, "1000 K": 62.7}, "isochoric_heat_capacity_J_per_K_mol_atoms": {"50 K": 6.8, "100 K": 15.5, "200 K": 21.7, "298 K": 23.4, "600 K": 24.5, "1000 K": 24.8}, "isochoric_specific_heat_at_298_K_J_per_g_K": 0.327, "mean_on_site_force_constant_N_per_m": {"Ag": 80, "Fe": 124, "Cr": 153, "Se": 129}, "rms_displacement_along_one_axis_at_298_K_Å": {"Ag": 0.111, "Fe": 0.089, "Cr": 0.088, "Se": 0.09}, "rms_displacement_along_one_axis_at_0_K_Å": {"Ag": 0.044, "Fe": 0.044, "Cr": 0.043, "Se": 0.041}}, "structure": {"cell": {"a": 10.6}, "sites": [["Ag", "4a", 0, 0, 0], ["Fe", "4c", 0.25, 0.25, 0.25], ["Cr", "16e", 0.6268, 0.6268, 0.6268], ["Se", "16e", 0.3826, 0.3826, 0.3826], ["Se", "16e", 0.8614, 0.8614, 0.8614]], "relaxed_in": "r²SCAN", "starting_structure": "a calculated one, made by putting other elements into a structure from the Materials Project or the Crystallography Open Database and relaxing it with the learned potential PET-OMat"}, "ground_state": {"method": "r²SCAN", "program": "dft", "energy_above_hull_meV_per_atom": 0, "magnetic_order": "ferrimagnetic"}, "notes_on_the_results": {"notes": ["With so small a gap the electrons are smeared by 0.15 eV, as a metal's are, which can put some of them across it.", "The band gap in r²SCAN is too small for Born charges, so the LO–TO splitting is left out near Γ, and the top of each band of modes may be too low. So may the highest frequency, and any gap between the bands may be too wide or not be real.", "The zone's boundary is listed only where a wave doubles the cell. The softest mode there has 58% of its kinetic energy on Se, 20% on Ag and 20% on Cr, and moves the atoms mostly across the wavevector. Ag moves furthest."]}, "run_times": {"this_property": ["r²SCAN single point (14 atoms, 128 k-points, spin-polarised): 50 s on 4 vCPUs (AMD EPYC).", "r²SCAN single point, 24 runs (spin-polarised): from 45 s (14 atoms, 128 k-points) to 1.9 min (28 atoms, 64 k-points) on 16 vCPUs (AMD EPYC), summing to 34 min.", "phonopy, phonon spectrum and thermal properties from given force constants (14 atoms): 2 s on 4 vCPUs (AMD EPYC).", "phonopy, phonon density of states from given force constants (14 atoms): 2 s on 4 vCPUs (AMD EPYC).", "phonopy, phonon dispersion from given force constants (14 atoms): 2 s on 4 vCPUs (AMD EPYC).", "Together these used 9.2 vCPU-hours."]}}